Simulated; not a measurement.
{"formula": "Rb2Na3Br5", "space_group": "C2/m", "property": "band gap", "method": {"name": "HSE06, without phonons or spin–orbit coupling, but for the values that name the coupling", "program": "dft"}, "notes": ["The change that spin–orbit coupling makes to the gap is from HSE06 made self-consistent with it."], "values": {"band_gap_eV": 5.23, "gap_type": "direct", "valence_top_at": "Γ", "conduction_bottom_at": "Γ", "least_direct_gap_eV": 5.23, "band_gap_with_spin_orbit_eV": 5.12, "least_direct_gap_with_spin_orbit_eV": 5.12}, "structure": {"cell": {"a": 15.643, "b": 4.429, "c": 11.193, "beta": 125.27}, "sites": [["Rb", "4i", 0.1723, 0, 0.7679], ["Na", "2a", 0, 0, 0], ["Na", "4i", 0.3854, 0, 0.624], ["Br", "2d", 0, 0.5, 0.5], ["Br", "4i", 0.1937, 0, 0.3108], ["Br", "4i", 0.4149, 0, 0.0855]], "relaxed_in": "r²SCAN+rVV10", "starting_structure": "a calculated one from the Alexandria database"}, "ground_state": {"method": "r²SCAN+rVV10", "program": "dft", "energy_above_hull_meV_per_atom": 24, "band_gap_eV": 4.61, "magnetic_order": "none"}, "notes_on_the_results": {"on_the_method": {"known_error": "In our tests on ten ionic halides to which it gave 4 to 6 eV, HSE06 was 1.1 to 2.6 eV narrower than the measured band gap."}}, "run_times": {"this_property": ["HSE06 single point with band energies (10 atoms, 24 k-points, bands at 5 k-points): 10 s on 16 vCPUs (AMD EPYC).", "r²SCAN+SOC single point with band energies (10 atoms, 24 k-points, with a search for the band edges over many further k-points): 17 s on 16 vCPUs (Intel Xeon).", "HSE06+SOC single point (10 atoms, 24 k-points): 82 s on 16 vCPUs (Intel Xeon).", "r²SCAN single point, 2 runs (10 atoms): 4 s (30 k-points) and 15 s (135 k-points) on 4 vCPUs.", "r²SCAN single point with band energies (10 atoms, 30 k-points, bands at 83 k-points): 6 s on 16 vCPUs (AMD EPYC).", "r²SCAN single point with band energies (10 atoms, 30 k-points, bands at 5 k-points): 4 s on 4 vCPUs (AMD EPYC).", "Together these used 32 vCPU-minutes."]}}